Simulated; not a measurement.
{"formula": "La2Hf2O7", "space_group": "Fd-3m", "property": "the electronic and static permittivities, Born charges and optical vibrations at Γ", "method": {"name": "the dielectric response, starting from the crystal as relaxed in LDA", "program": "our DFT code", "run_in": "LDA", "as_run": ["Our DFT code calculated the response to a field and the vibrations at Γ by perturbation theory in LDA, for the relaxed crystal. The k-mesh may be coarse for the vibrations. It wasn't refined further, since a small error in their forces would change the static permittivity by under 4%."], "by_quantity": ["birefringence: LDA, of the electrons alone, at long wavelengths; in size", "refractive index: LDA, of the electrons alone, at long wavelengths"], "in_general": "Perturbation theory gives the electronic permittivity and, except in most magnets, the Born charges. Where it can't take the ground state's functional, another stands in. Harmonic vibrations give the ions' part. Against measurements, r²SCAN's electronic permittivity was typically 5% off (HSE06's 2%), at worst 31% high or 66% low, and the top frequency 3%. Across 120 crystals, r²SCAN's static permittivity was typically 4% off below 20, and 21% above. Our DFT code gives the electrons' response and force constants. A repeat uses VASP. Our own scripts take slopes where runs give only forces or Berry phases, impose symmetry and sum rules, find the modes, and apply Gonze and Lee's formulas."}, "notes": ["Our DFT code calculated the response to a field and the vibrations at Γ by perturbation theory in LDA, for the relaxed crystal. The k-mesh may be coarse for the vibrations. It wasn't refined further, since a small error in their forces would change the static permittivity by under 4%."], "structure": {"origin_choice": 2, "cell": {"a": 10.621}, "sites": [["La", "16c", 0, 0, 0], ["Hf", "16d", 0.5, 0.5, 0.5], ["O", "8a", 0.125, 0.125, 0.125], ["O", "48f", 0.4183, 0.125, 0.125]], "relaxed_in": "LDA", "starting_structure": "a calculated one from the Materials Project"}, "values": {"electronic_permittivity": 4.72, "static_permittivity": 25.3, "refractive_index": 2.173, "birefringence": 0, "lowest_optical_vibration_at_Γ_in_cm⁻¹": 61, "highest_vibration_at_Γ_without_the_longitudinal_shift_in_cm⁻¹": 764, "highest_vibration_at_Γ_with_the_longitudinal_shift_in_cm⁻¹": 764}, "notes_on_the_results": {"notes": ["Electronic permittivity ε∞, with the ions held: 4.72. Well below the gap and above the vibrations, the mean gives a refractive index of 2.173.", "Born charges in e, as means over directions: La +4.12, Hf +5.49 (principal values +4.72, +5.88 and +5.88), O1 −2.81, O2 −2.74 (principal values −3.80, −2.46 and −1.95).", "Static permittivity, with the ions free and the cell held: 25.3. Of the 20.6 that the ions add to the mean, 8.80 comes from the vibration at 298 cm⁻¹ (kinetic energy 56% O, 33% Hf and 11% La), 6.82 from that at 168 cm⁻¹ (54% Hf, 30% O and 16% La) and 3.18 from that at 139 cm⁻¹ (83% La). The lowest vibration that adds 0.1 or more is at 88 cm⁻¹ (52% Hf and 43% La), and adds 0.44. The polar vibrations' mean frequency, weighted by what each adds and taken over inverse squares, is 190 cm⁻¹.", "Optical vibrations at Γ, without the longitudinal shift, run from 61 to 764 cm⁻¹, and number 63. The lowest one's kinetic energy is 96% La, and the highest one's 100% O. With the field that a long polar wave brings, the polar vibrations reach 652 cm⁻¹ at most, so the highest frequency is still the 764 of one that isn't polar."]}, "run_times": {"this_calculation": ["Our DFT code, LDA DFPT Γ-point phonons, permittivity and Born charges with their ground state (22 atoms, 3×3×3 k-mesh, further k-points of its own for the field's response): 22 s on 16 vCPUs (AMD EPYC)."]}}